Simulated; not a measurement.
{"formula": "Na3LiP2O7", "space_group": "C222_1", "property": "elastic stiffness", "method": {"name": "r²SCAN, from the stresses under strains of about 1% with the atoms relaxed, at 0 K", "program": "dft", "known_error": "In our tests of r²SCAN on semiconductors and insulators without moments, the bulk modulus was typically 6% from the measured one (167 crystals), and the shear modulus 4%, mostly too high (57)."}, "notes": ["The constants are the independent ones, in Voigt's notation, with x along a and y in the plane of a and b.", "The first three moduli are a polycrystal's, as Hill's means of Reuss's and Voigt's bounds, and they give the sound speeds and the Debye temperature. The hydrostatic bulk modulus is a single crystal's, in the limit of zero pressure. The minimum conductivity is Cahill's estimate of what vibrations alone would carry in the same solid fully disordered, at high temperature, and isn't the crystal's.", "An elastically stable crystal can still have unstable vibrations.", "The remaining notes are on the crystal's structure and ground state.", "The gap in r²SCAN is typically 20 to 30% too narrow, by our tests."], "values": {"bulk_modulus_GPa": 53.6, "shear_modulus_GPa": 28.7, "young_modulus_GPa": 73.1, "poisson_ratio": 0.27, "elastically_stable": true, "elastic_constants_GPa": {"C11": 108, "C12": 37.8, "C13": 34.5, "C22": 87.1, "C23": 21.7, "C33": 104, "C44": 18.5, "C55": 40.2, "C66": 23.0}, "density_g_per_cm3": 2.72, "hydrostatic_bulk_modulus_GPa": 53.1, "bulk_modulus_bounds_GPa": [53.1, 54.1], "shear_modulus_bounds_GPa": [27.4, 30.0], "universal_anisotropy_index": 0.5, "bulk_over_shear_modulus": 1.87, "young_moduli_along_x_y_z_GPa": [85.6, 72.9, 91.6], "linear_compressibilities_along_x_y_z_per_TPa": [4.38, 7.96, 6.52], "longitudinal_sound_speed_km_per_s": 5.81, "transverse_sound_speed_km_per_s": 3.25, "mean_sound_speed_km_per_s": 3.61, "debye_temperature_K": 474, "minimum_lattice_thermal_conductivity_W_per_m_K": 1.3}, "structure": {"cell": {"a": 5.485, "b": 9.108, "c": 12.2}, "sites": [["Na", "4a", 0.1544, 0, 0], ["Na", "8c", 0.1271, 0.3268, 0.8802], ["Li", "4b", 0, 0.0399, 0.25], ["P", "8c", 0.1419, 0.3326, 0.1481], ["O", "4b", 0, 0.4097, 0.25], ["O", "8c", 0.0429, 0.3254, 0.4442], ["O", "8c", 0.147, 0.0621, 0.6276], ["O", "8c", 0.227, 0.1821, 0.1871]], "relaxed_in": "r²SCAN", "starting_structure": "a calculated one from the Materials Project"}, "ground_state": {"method": "r²SCAN", "program": "dft", "energy_above_hull_meV_per_atom": 0, "magnetic_order": "none"}, "run_times": {"this_property": ["r²SCAN relaxation in a fixed cell for the elastic constants, 7 runs (26 atoms, 64 k-points): from 12 s (2 steps) to 27 s (7 steps) on 16 vCPUs (AMD EPYC), summing to 2.6 min."]}}